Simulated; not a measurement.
{"material": "amorphous Al₇₆Si₂₄ oxynitride with 37% N", "family": "silicate glasses and oxynitrides", "design": {"base": "Al", "second": "Si", "second_percent": 24, "third": null, "third_percent": 0, "fourth": null, "fourth_percent": 0, "nitrogen": 37}, "nominal_atomic_percent": {"Al": 32.11, "N": 21.37, "O": 36.39, "Si": 10.14}, "method": "One cell of this glass, which learned potentials quenched from the melt and DFT then relaxed. One cell's values scatter about the glass's. Springs kept the hot anions from pairing. So fast a quench leaves more disorder than a real glass has, and the composition may really crystallise or unmix. VASP then calculated the cells in r²SCAN+rVV10 at one k-point, without spin. A cell counts as relaxed if no force is over 0.15 eV/Å. A learned potential proposes how the ions follow a strain or a field, and directions in which it slides are pinned. That can leave one cell's modulus a fifth too high. The moduli are Voigt's averages, an upper bound. Neighbours are counted within 1.32 times the cation's usual distance to its three nearest anions, and their means are over the cations. The mean bond length averages each kind of bond's median. The formation energy is from the elements' crystals and molecules, whose runs had their own cutoff and k-meshes, with no correction. The electrons' responses are plain r²SCAN's. The spectrum is of independent electrons on a finer mesh, with the empty bands raised by HSE06's shift. Tauc's line is fitted where α is 30,000 to 200,000 per cm, and no gap is given where it ends well below the cells' lowest transitions. The index is at 633 nm, from ε∞ in a finite field, with that spectrum's dispersion.", "check_against_measurements": {"summary": "Against measurements on dense films and bulk glasses of oxides and oxynitrides, this method's mean error, and its root-mean-square error in a change, were: density 1% low and 5% (45 cases); Young's modulus 18% low and 21% (29 cases); index 1% high and 3% (34 cases); dielectric constant κ 3% low and 37% (76 cases); Tauc gap 13% low and 23% (31 cases, and 1 with no value). Over amorphous materials of all sorts, they were 1% high and 2% for 50 bond lengths, and 1% high and 13% for 53 coordination numbers. No formation energy or thermal conductivity was compared.", "properties": {"density": {"bar": "met", "least_change_taken_as_resolved": "12%"}, "Young's modulus": {"bar": "missed, with an error in a change of 21% (23% among films), against a bar of 11% and 64% for predicting no change", "least_change_taken_as_resolved": "26%"}, "refractive index": {"bar": "missed, with an error in a change of 4.1% among films, against a bar of 3.5% and 19% for predicting no change", "least_change_taken_as_resolved": "7%"}, "dielectric constant κ": {"bar": "missed, with an error in a change of 37% (45% among films), against a bar of 15% and 90% for predicting no change", "least_change_taken_as_resolved": "57%"}, "Tauc gap": {"bar": "missed, with an error in a change of 23%, against a bar of 9% and 39% for predicting no change", "least_change_taken_as_resolved": "26%"}, "mean bond length": {"bar": "missed, with an error in a change of 2.7% among films, against a bar of 2% and 22% for predicting no change", "least_change_taken_as_resolved": "4%"}, "mean coordination number": {"bar": "missed, with an error in a change of 13% (15% among films), against a bar of 10% and 69% for predicting no change", "least_change_taken_as_resolved": "17%"}}}, "atoms_in_the_cell": {"Al": 31, "N": 21, "O": 35, "Si": 10}, "density_g_per_cm3": 3.19, "youngs_modulus_gpa": 200.093, "mean_coordination": 4.293, "mean_bond_length_angstrom": 1.808, "formation_energy_ev_per_atom": -2.415, "static_dielectric_constant": 9.107, "refractive_index": 1.834, "tauc_gap_ev": 4.783, "bulk_modulus_gpa": 139.849, "shear_modulus_gpa": 79.305, "electronic_dielectric_constant": 3.294, "hse06_gap_between_levels_at_gamma_ev": 4.246, "failures": [], "structure_from_the_learned_potential": {"cubic_cell_side_angstrom": 10.09, "positions_angstrom": {"Al": [[4.643, 9.677, 3.303], [9.579, 0.085, 1.477], [5.242, 2.042, 5.188], [9.294, 9.266, 8.988], [9.052, 7.125, 6.615], [4.61, 8.396, 5.87], [3.722, 5.687, 7.398], [8.923, 6.494, 9.727], [3.713, 6.569, 4.305], [2.572, 1.306, 1.58], [3.23, 3.767, 3.364], [6.922, 8.507, 7.951], [4.017, 3.56, 0.409], [9.817, 2.568, 2.625], [2.731, 0.318, 5.944], [1.656, 8.215, 7.856], [6.145, 5.581, 6.229], [0.833, 4.734, 0.939], [9.911, 0.104, 6.048], [0.539, 4.659, 4.197], [7.681, 4.171, 1.237], [5.561, 5.796, 2.126], [2.579, 3.072, 6.28], [6.972, 8.694, 1.723], [1.581, 9.54, 3.49], [0.682, 4.442, 7.978], [3.06, 5.996, 0.188], [9.089, 2.538, 9.642], [1.163, 1.173, 8.565], [7.386, 8.211, 4.947], [1.576, 7.971, 1.002]], "N": [[4.794, 5.258, 0.453], [6.042, 0.05, 2.282], [3.049, 6.961, 8.594], [2.748, 1.519, 7.369], [4.527, 6.468, 5.963], [6.99, 4.896, 2.744], [7.596, 2.744, 8.608], [0.433, 8.713, 2.293], [9.975, 6.475, 4.073], [6.48, 2.269, 3.841], [8.856, 1.639, 6.312], [9.439, 3.561, 1.076], [9.039, 3.544, 4.136], [5.715, 7.509, 8.941], [1.231, 0.324, 4.957], [0.547, 9.759, 7.695], [4.698, 2.498, 9.233], [5.571, 4.852, 7.929], [5.938, 1.903, 6.899], [8.522, 7.586, 8.304], [3.744, 3.077, 4.941]], "O": [[2.399, 4.266, 0.106], [7.705, 0.011, 8.164], [1.746, 6.271, 1.362], [0.977, 3.213, 5.485], [6.866, 2.578, 1.172], [3.059, 10.011, 2.561], [0.908, 1.275, 2.134], [4.357, 9.743, 8.828], [2.511, 1.084, 9.892], [9.47, 4.573, 6.722], [8.565, 1.161, 2.48], [9.777, 0.84, 9.896], [2.392, 4.499, 7.377], [0.742, 8.221, 9.586], [0.813, 7.148, 6.547], [2.313, 7.899, 4.202], [0.43, 2.793, 8.543], [8.338, 9.084, 0.639], [4.076, 5.378, 3.072], [0.191, 5.421, 9.335], [8.901, 8.743, 5.691], [6.711, 4.186, 5.454], [3.611, 2.699, 1.93], [3.381, 8.082, 0.667], [2.11, 5.56, 4.85], [4.356, 0.294, 4.993], [9.199, 6.525, 1.407], [3.063, 8.81, 6.682], [7.518, 6.642, 5.813], [7.973, 8.15, 3.228], [6.273, 8.823, 6.272], [5.963, 7.354, 1.586], [4.862, 8.059, 4.049], [7.422, 5.411, 9.935], [1.392, 3.941, 2.812]], "Si": [[7.542, 1.502, 7.396], [6.874, 1.508, 2.407], [1.233, 6.941, 4.952], [5.943, 3.072, 8.194], [5.916, 5.834, 9.357], [3.777, 1.199, 8.719], [4.173, 8.168, 9.298], [9.432, 3.139, 5.803], [9.411, 7.401, 2.753], [7.246, 3.796, 3.989]]}}, "structure_relaxed_by_dft": {"cubic_cell_side_angstrom": 10.087, "positions_angstrom": {"Al": [[4.642, 9.655, 3.279], [9.579, 0.094, 1.474], [5.233, 2.023, 5.184], [9.304, 9.265, 8.989], [9.057, 7.105, 6.619], [4.61, 8.407, 5.846], [3.717, 5.692, 7.398], [8.913, 6.487, 9.732], [3.706, 6.561, 4.302], [2.572, 1.304, 1.575], [3.222, 3.761, 3.361], [6.922, 8.5, 7.946], [4.006, 3.557, 0.412], [9.828, 2.573, 2.627], [2.733, 0.317, 5.944], [1.667, 8.22, 7.862], [6.145, 5.581, 6.227], [0.828, 4.735, 0.938], [9.916, 0.11, 6.048], [0.541, 4.657, 4.201], [7.676, 4.172, 1.239], [5.547, 5.796, 2.125], [2.571, 3.074, 6.278], [6.978, 8.688, 1.712], [1.582, 9.543, 3.492], [0.682, 4.452, 7.976], [3.059, 6.002, 0.201], [9.092, 2.54, 9.635], [1.166, 1.179, 8.563], [7.405, 8.215, 4.955], [1.578, 7.974, 1.014]], "N": [[4.793, 5.254, 0.449], [6.035, 0.047, 2.254], [3.048, 6.962, 8.596], [2.751, 1.526, 7.367], [4.526, 6.469, 5.958], [6.971, 4.887, 2.748], [7.596, 2.736, 8.601], [0.425, 8.713, 2.307], [9.965, 6.471, 4.079], [6.483, 2.252, 3.849], [8.848, 1.641, 6.308], [9.435, 3.567, 1.078], [9.031, 3.547, 4.132], [5.713, 7.501, 8.931], [1.235, 0.346, 4.952], [0.559, 9.765, 7.689], [4.705, 2.5, 9.237], [5.568, 4.848, 7.922], [5.925, 1.891, 6.9], [8.527, 7.585, 8.309], [3.734, 3.052, 4.935]], "O": [[2.395, 4.27, 0.112], [7.709, 0.003, 8.156], [1.737, 6.269, 1.368], [0.967, 3.231, 5.492], [6.859, 2.587, 1.179], [3.053, 10.001, 2.553], [0.905, 1.27, 2.125], [4.349, 9.741, 8.839], [2.507, 1.1, 9.888], [9.455, 4.586, 6.728], [8.563, 1.169, 2.476], [9.776, 0.845, 9.887], [2.39, 4.501, 7.373], [0.763, 8.246, 9.593], [0.819, 7.135, 6.556], [2.307, 7.904, 4.204], [0.434, 2.801, 8.535], [8.346, 9.085, 0.638], [4.06, 5.371, 3.065], [0.191, 5.426, 9.337], [8.921, 8.734, 5.695], [6.72, 4.184, 5.461], [3.606, 2.696, 1.931], [3.39, 8.057, 0.678], [2.108, 5.559, 4.839], [4.357, 0.269, 4.983], [9.188, 6.523, 1.412], [3.074, 8.811, 6.684], [7.518, 6.642, 5.816], [7.965, 8.153, 3.233], [6.276, 8.822, 6.261], [5.981, 7.341, 1.573], [4.847, 8.042, 4.029], [7.421, 5.399, 9.927], [1.38, 3.929, 2.808]], "Si": [[7.535, 1.495, 7.392], [6.867, 1.499, 2.401], [1.225, 6.941, 4.954], [5.944, 3.068, 8.191], [5.914, 5.827, 9.352], [3.783, 1.208, 8.712], [4.176, 8.161, 9.297], [9.413, 3.147, 5.802], [9.404, 7.399, 2.759], [7.237, 3.788, 3.991]]}}, "run_times": ["melt and quench on the learned potential PET-MAD-S 1.6 (with VASP's single points, to correct its pressure), 6 runs (97 to 104 atoms): 6,340 to 9,197 s each on 4 vCPUs (AMD EPYC).", "r²SCAN+rVV10 relaxation in VASP, 6 runs (97 to 104 atoms): 291 to 444 s each on 16 vCPUs (AMD EPYC).", "r²SCAN response to a field in VASP, 4 runs (97 to 102 atoms): 671 to 1,123 s each on 16 vCPUs (AMD EPYC).", "r²SCAN+rVV10 force constants in VASP, 4 runs (97 to 102 atoms): 355 to 1,195 s each on 16 vCPUs (AMD EPYC, Intel Xeon).", "r²SCAN+rVV10 elastic constants in VASP, 6 runs (97 to 104 atoms): 546 to 845 s each on 16 vCPUs (AMD EPYC).", "HSE06 levels in VASP, 4 runs (97 to 102 atoms): 74 to 148 s each on 16 vCPUs (AMD EPYC).", "r²SCAN optical spectrum in VASP, 4 runs (97 to 102 atoms): 403 to 548 s each on 16 vCPUs (AMD EPYC)."]}